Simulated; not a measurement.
{"material": "AlN with Zn on 8.33% of the cation sites and Ti on 8.33% of the cation sites, stress-free", "wanted": "its permittivity, stiffness and piezoelectric constants", "series": ["AlN with 4 X on cation sites and 4 Ti on cation sites, in a cell of 48 formula units, stress-free: the element X changes", "AlN with n Zn on cation sites and n Ti on cation sites, in a cell of 48 formula units, stress-free: the number n changes", "Wurtzites with 4 Zn on cation sites and 4 Ti on cation sites, in a cell of 48 formula units, stress-free: the host changes", "AlN with 4 Zn on cation sites and 4 X on cation sites, in a cell of 48 formula units, stress-free: the element X changes"], "method": "Plane-wave PAW DFT in our DFT code, at 0 K, in a neutral periodic cell of 48 formula units, Al40Zn4Ti4N48, with a smooth cutoff centred at 570 eV (510 in HSE06). Structures were searched with the learned potential PET-MAD, and relaxed on the forces of r²SCAN+rVV10. The cations are in one fixed quasi-random arrangement. The cell's a and c are relaxed, and it keeps its hexagonal shape. Values in r²SCAN, PBEsol, LDA and HSE06 are each relaxed again in that functional, on its own lattice. Gaps are between the last filled and the first empty level on four k-points that include Γ, after a search for lower electronic states. Optical permittivities and Born charges are by perturbation theory, on k-points that our DFT code refines. The ions' harmonic response, the stiffness and the Berry phases are by finite differences on the k-point (¼, ¼, ¼), and in HSE06 on those four points.", "definitions": "Permittivities are relative and at fixed strain, stiffnesses are at fixed field, and piezoelectric constants are the proper ones. All are those of one domain, with no part from moving walls, hopping defects or a change of phase. Axis 3 is c, from a cation to the anion that it bonds along c, and the tensors are averaged about it. d33f = e33/C33 and e31f = e31 − e33·C13/C33 are a clamped film's, kt² = e33²/(e33² + ε₀·ε33·C33), and the sound speed is the longitudinal one at open circuit. The effective polar frequency is that at which one vibration with all the Born charges' strength would give the ions' part of the permittivity. The shifts are means along axis 3, for a field or a strain along it, and linearity is tested only there. Coordinations are Hoppe's effective ones.", "known_errors": ["Mean errors of r²SCAN+rVV10 against measurements at room temperature, with marks that were set beforehand: undoped wurtzites' stiffness, 5% on 15 values (mark 10%); undoped wurtzites' piezoelectric constants, 17% on 6 values (mark 20%); undoped wurtzites' static permittivity, 8% on 5 values (mark 15%); AlScN's stiffness, 5% on 14 values (mark 10%) and 8% on 6 changes with doping (mark 50%); AlScN's piezoelectric constants e, 10% on 11 values (mark 20%) and 22% on 2 changes with doping (mark 50%); AlScN's piezoelectric constants d, 13% on 7 values (mark 30%); d33 in wurtzite alloys other than AlScN, 57% on 4 values (mark 30%), which misses; their gain in d33, 37% on 6 changes with doping (mark 50%); AlN alloys' coupling, 36% on 7 values (mark 30%) and 65% on 2 changes with doping (mark 50%), which misses; AlN alloys' sound speed, 6% on 5 values (mark 7%) and 20% on 3 changes with doping (mark 50%); AlN alloys' static permittivity, 19% on 8 values (mark 20%); wurtzites' optical permittivity, 12% on 11 values (mark 10%) and 37% on 5 changes with doping (mark 50%), which misses.", "For AlN and its alloys alone, the sizes were off by these amounts: static permittivity −35 to +15% (9 values); constants e −13 to +24% (14 values); constants d −22 to +28% (9 values); coupling −4 to +94% (7 values); stiffness −16 to +14% (19 values); optical permittivity −6 to −3% (3 values).", "Most alloys' measured values are films' or resonators', and laboratories differ by up to about half, so that error may not all be the method's. Strained films, GaN's piezoelectric constants and hosts other than AlN, GaN and ZnO weren't checked against measurements.", "Against denser k-meshes, in three alloys, the semilocal permittivities, stiffnesses and e33 moved by 0.2% at most, and the shears' e by under 2%.", "In 8 polar cells VASP, along our DFT code's patterns of shifts, differed on average by 12.6% in the ions' part of ε33, 1.2% in e33 and 0.3% in C33.", "In 12 nitride alloys, the standard deviation between two or three quasi-random arrangements was 0 to 8% in e33, 1 to 12% in d33f and 0 to 5% in ε33."], "phases": {"wurtzite": {"static_permittivity_33": {"r²SCAN+rVV10": 11.44, "r²SCAN": 11.48, "PBEsol": 12.3, "LDA": 12.01, "HSE06": 11.36}, "static_permittivity_11": {"r²SCAN+rVV10": 8.75, "r²SCAN": 8.78, "PBEsol": 9.34, "LDA": 9.12, "HSE06": 8.66}, "optical_permittivity_33": {"r²SCAN+rVV10": 5.1, "r²SCAN": 5.08, "PBEsol": 5.6, "LDA": 5.51, "HSE06": 4.86}, "optical_permittivity_11": {"r²SCAN+rVV10": 4.7, "r²SCAN": 4.68, "PBEsol": 5.12, "LDA": 5.04, "HSE06": 4.53}, "e33_C_per_m2": {"r²SCAN+rVV10": 1.74, "r²SCAN": 1.67, "PBEsol": 1.83, "LDA": 1.92, "HSE06": 1.75}, "e31_C_per_m2": {"r²SCAN+rVV10": -0.59, "r²SCAN": -0.56, "PBEsol": -0.63, "LDA": -0.66, "HSE06": -0.57}, "e15_C_per_m2": {"r²SCAN+rVV10": -0.27, "r²SCAN": -0.25, "PBEsol": -0.29, "LDA": -0.31, "HSE06": -0.26}, "d33_pm_per_V": {"r²SCAN+rVV10": 7.2, "r²SCAN": 6.8, "PBEsol": 8.5, "LDA": 8.6, "HSE06": 7.3}, "d31_pm_per_V": {"r²SCAN+rVV10": -2.7, "r²SCAN": -2.6, "PBEsol": -3.3, "LDA": -3.3, "HSE06": -2.8}, "d15_pm_per_V": {"r²SCAN+rVV10": -2.4, "r²SCAN": -2.3, "PBEsol": -2.9, "LDA": -3.0, "HSE06": -2.3}, "d33f_pm_per_V": {"r²SCAN+rVV10": 5.24, "r²SCAN": 5.05, "PBEsol": 6.02, "LDA": 6.03, "HSE06": 5.34}, "e31f_C_per_m2": {"r²SCAN+rVV10": -1.2, "r²SCAN": -1.14, "PBEsol": -1.32, "LDA": -1.4, "HSE06": -1.19}, "thickness_coupling_kt2_percent": {"r²SCAN+rVV10": 8.2, "r²SCAN": 7.7, "PBEsol": 9.2, "LDA": 9.8, "HSE06": 8.5}, "C33_GPa": {"r²SCAN+rVV10": 331, "r²SCAN": 331, "PBEsol": 304, "LDA": 318, "HSE06": 328}, "C11_GPa": {"r²SCAN+rVV10": 373, "r²SCAN": 372, "PBEsol": 347, "LDA": 365, "HSE06": 373}, "C12_GPa": {"r²SCAN+rVV10": 145, "r²SCAN": 142, "PBEsol": 140, "LDA": 149, "HSE06": 144}, "C13_GPa": {"r²SCAN+rVV10": 116, "r²SCAN": 114, "PBEsol": 115, "LDA": 123, "HSE06": 117}, "C44_GPa": {"r²SCAN+rVV10": 110, "r²SCAN": 110, "PBEsol": 100, "LDA": 104, "HSE06": 111}, "sound_speed_along_c_km_per_s": {"r²SCAN+rVV10": 10.03, "r²SCAN": 10.02, "PBEsol": 9.69, "LDA": 9.82, "HSE06": 9.99}, "gap_eV": {"r²SCAN+rVV10": 2.02, "r²SCAN": 2.02, "PBEsol": 1.76, "LDA": 1.74, "HSE06": 3.07}, "lattice_constants_A": {"r²SCAN+rVV10": [3.137, 4.988], "r²SCAN": [3.141, 4.996], "PBEsol": [3.145, 4.993], "LDA": [3.119, 4.952], "HSE06": [3.14, 4.984]}, "what_explains_them_in_r²SCAN+rVV10": {"c_over_a": 1.59, "mean_u": 0.3836, "least_and_most_buckling_of_a_column_A": [0.45, 0.63], "volume_per_cation_site_A3": 21.26, "density_g_per_cm3": 3.587, "by_element": {"Al": {"coordination": 4.0, "bond_A": 1.889, "bader_charge_e": 2.5, "born_charge_11_33_e": [2.6, 2.75], "shift_against_N_pm_per_MV_per_cm": 0.24, "shift_against_N_pm_per_percent_of_strain": 0.97}, "Zn": {"coordination": 4.0, "bond_A": 2.026, "bader_charge_e": 1.1, "born_charge_11_33_e": [1.77, 2.06], "shift_against_N_pm_per_MV_per_cm": 0.27, "shift_against_N_pm_per_percent_of_strain": 1.02}, "Ti": {"coordination": 4.0, "bond_A": 1.922, "bader_charge_e": 2.05, "born_charge_11_33_e": [3.39, 4.08], "shift_against_N_pm_per_MV_per_cm": 0.38, "shift_against_N_pm_per_percent_of_strain": 1.95}, "N": {"coordination": 3.9, "bond_A": 1.9, "bader_charge_e": -2.35, "born_charge_11_33_e": [-2.59, -2.8]}}, "largest_shear_stress_that_the_held_shape_leaves_GPa": 0.2, "effective_polar_frequency_11_33_per_cm": [644, 555], "ions'_part_of_the_permittivity_33": {"linear": 6.35, "between fields of ±1 MV/cm": 6.34}, "with_the_ions_clamped": {"e33_C_per_m2": -0.56, "C33_GPa": 446}, "ions'_part_of_e33_C_per_m2": {"linear": 2.3, "between strains of ±0.5%": 2.3}}}}, "changes": {"from": "AlN, stress-free", "the wurtzite phase's static permittivity along c": {"r²SCAN+rVV10": 2.29, "r²SCAN": 2.31, "PBEsol": 2.51, "LDA": 2.48, "HSE06": 2.21, "methods_agree_on_the_sign": "yes"}, "the wurtzite phase's e33, in C/m²": {"r²SCAN+rVV10": 0.23, "r²SCAN": 0.21, "PBEsol": 0.24, "LDA": 0.28, "HSE06": 0.22, "methods_agree_on_the_sign": "yes"}, "the wurtzite phase's d33 with its plane clamped, in pm/V": {"r²SCAN+rVV10": 1.32, "r²SCAN": 1.24, "PBEsol": 1.54, "LDA": 1.6, "HSE06": 1.32, "methods_agree_on_the_sign": "yes"}, "the wurtzite phase's thickness coupling kt², in %": {"r²SCAN+rVV10": 1.4, "r²SCAN": 1.3, "PBEsol": 1.6, "LDA": 1.9, "HSE06": 1.4, "methods_agree_on_the_sign": "yes"}, "the wurtzite phase's C33, in GPa": {"r²SCAN+rVV10": -53, "r²SCAN": -53, "PBEsol": -50, "LDA": -53, "HSE06": -53, "methods_agree_on_the_sign": "yes"}}, "r²SCAN+rVV10_structure_of_the_wurtzite_phase": {"cell_A": [[9.412, 0.0, 0.0], [0.0, 10.868, 0.0], [0.0, 0.0, 9.976]], "fractional_positions": {"Al": "0.9990 0.9995 0.9987; 0.1669 0.2480 0.9983; 0.0026 0.1637 0.2511; 0.1648 0.4104 0.2510; 0.0006 0.9993 0.5019; 0.1668 0.2456 0.5028; 0.9997 0.1659 0.7502; 0.1648 0.4136 0.7501; 0.0022 0.5005 0.9953; 0.1643 0.7524 0.9960; 0.0004 0.6682 0.2540; 0.1657 0.9220 0.2516; 0.9991 0.5011 0.5052; 0.1621 0.7557 0.5035; 0.0001 0.6677 0.7500; 0.1659 0.9183 0.7517; 0.3339 0.9994 0.9966; 0.5008 0.2491 0.9990; 0.3330 0.1660 0.2500; 0.4989 0.4089 0.2487; 0.4998 0.2451 0.5027; 0.3344 0.1642 0.7512; 0.3324 0.4973 0.9997; 0.4997 0.7521 0.9927; 0.5008 0.9257 0.2536; 0.5014 0.7565 0.5035; 0.5000 0.9183 0.7510; 0.8324 0.2482 0.9949; 0.6646 0.1632 0.2522; 0.6671 0.9994 0.5011; 0.8335 0.2458 0.5028; 0.6654 0.1657 0.7505; 0.8335 0.4162 0.7514; 0.6645 0.4992 0.9924; 0.8356 0.7520 0.9948; 0.8340 0.9220 0.2532; 0.6683 0.4990 0.5050; 0.8364 0.7529 0.5039; 0.6682 0.6681 0.7496; 0.8341 0.9177 0.7507", "Zn": "0.3321 0.0014 0.5040; 0.5022 0.4126 0.7516; 0.3332 0.6708 0.7534; 0.6673 0.0003 0.9997", "Ti": "0.3306 0.6685 0.2375; 0.3327 0.4984 0.4979; 0.8353 0.4142 0.2461; 0.6688 0.6699 0.2472", "N": "0.9992 0.0012 0.1901; 0.1646 0.2490 0.1895; 0.9994 0.1663 0.4408; 0.1595 0.4147 0.4404; 0.9996 0.0022 0.6913; 0.1656 0.2487 0.6925; 0.9997 0.1670 0.9413; 0.1667 0.4157 0.9417; 0.0037 0.5018 0.1904; 0.1606 0.7529 0.1909; 0.9988 0.6644 0.4419; 0.1556 0.9132 0.4361; 0.9998 0.4992 0.6937; 0.1563 0.7555 0.6899; 0.0005 0.6651 0.9421; 0.1650 0.9171 0.9439; 0.3326 0.0004 0.1901; 0.5014 0.2468 0.1913; 0.3323 0.1788 0.4356; 0.5071 0.4152 0.4391; 0.3316 0.9991 0.7047; 0.4994 0.2390 0.6878; 0.3331 0.1679 0.9435; 0.4979 0.4175 0.9561; 0.3311 0.4942 0.1982; 0.5023 0.7557 0.1901; 0.3327 0.6724 0.4346; 0.5092 0.9135 0.4384; 0.3228 0.4958 0.6802; 0.5103 0.7536 0.6888; 0.3316 0.6646 0.9652; 0.4916 0.9117 0.9389; 0.6688 0.0004 0.2027; 0.8342 0.2475 0.1907; 0.6686 0.1673 0.4417; 0.8347 0.4155 0.4389; 0.6690 0.0001 0.6913; 0.8343 0.2513 0.6915; 0.6669 0.1775 0.9375; 0.8347 0.4178 0.9453; 0.6640 0.4989 0.1903; 0.8374 0.7521 0.1910; 0.6686 0.6656 0.4384; 0.8349 0.9160 0.4431; 0.6778 0.5052 0.6898; 0.8343 0.7501 0.6919; 0.6677 0.6665 0.9445; 0.8439 0.9116 0.9375"}}, "run_times": ["one phase's search with PET-MAD, and its r²SCAN+rVV10 relaxations in our DFT code, 2 runs (96 atoms): 166 to 174 s each on 8 vCPUs (AMD EPYC).", "r²SCAN+rVV10 relaxations and responses to fields and strains, for 1 phase, in our DFT code (96 atoms): 601 s on 16 vCPUs (AMD EPYC).", "the phases relaxed again in r²SCAN, in our DFT code, with steps from PET-MAD (96 atoms): 62 s on 8 vCPUs (AMD EPYC).", "r²SCAN relaxations and responses to fields and strains, for 1 phase, in our DFT code (96 atoms): 677 s on 16 vCPUs (Intel Xeon).", "the phases relaxed again in PBEsol, in our DFT code, with steps from PET-MAD (96 atoms): 43 s on 8 vCPUs (AMD EPYC).", "PBEsol relaxations and responses to fields and strains, for 1 phase, in our DFT code (96 atoms): 349 s on 16 vCPUs (AMD EPYC).", "the phases relaxed again in LDA, in our DFT code, with steps from PET-MAD (96 atoms): 45 s on 8 vCPUs (AMD EPYC).", "LDA relaxations and responses to fields and strains, for 1 phase, in our DFT code (96 atoms): 321 s on 16 vCPUs (AMD EPYC).", "HSE06 relaxations and responses to fields and strains, for 1 phase, in our DFT code (96 atoms): 145 s on one H200."]}